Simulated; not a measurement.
{"material": "amorphous Hf₇₀Mg₂₂Si₈ oxynitride with 20% N", "family": "amorphous high-κ oxides", "design": {"base": "Hf", "second": "Si", "second_percent": 8, "third": "Mg", "third_percent": 22, "fourth": null, "fourth_percent": 0, "nitrogen": 20}, "nominal_atomic_percent": {"Hf": 26.74, "Mg": 8.4, "N": 12.36, "O": 49.44, "Si": 3.06}, "method": "One cell of this glass, which learned potentials quenched from the melt and DFT then relaxed. One cell's values scatter about the glass's. Springs kept the hot anions from pairing. So fast a quench leaves more disorder than a real glass has, and the composition may really crystallise or unmix. VASP then calculated the cells in r²SCAN+rVV10 at one k-point, without spin. A cell counts as relaxed if no force is over 0.15 eV/Å. A learned potential proposes how the ions follow a strain or a field, and directions in which it slides are pinned. That can leave one cell's modulus a fifth too high. The moduli are Voigt's averages, an upper bound. Neighbours are counted within 1.32 times the cation's usual distance to its three nearest anions, and their means are over the cations. The mean bond length averages each kind of bond's median. The formation energy is from the elements' crystals and molecules, whose runs had their own cutoff and k-meshes, with no correction. The electrons' responses are plain r²SCAN's. The spectrum is of independent electrons on a finer mesh, with the empty bands raised by HSE06's shift. Tauc's line is fitted where α is 30,000 to 200,000 per cm, and no gap is given where it ends well below the cells' lowest transitions. The index is at 633 nm, from ε∞ in a finite field, with that spectrum's dispersion.", "check_against_measurements": {"summary": "Against measurements on dense films and bulk glasses of oxides and oxynitrides, this method's mean error, and its root-mean-square error in a change, were: density 1% low and 5% (45 cases); Young's modulus 18% low and 21% (29 cases); index 1% high and 3% (34 cases); dielectric constant κ 3% low and 37% (76 cases); Tauc gap 13% low and 23% (31 cases, and 1 with no value). Over amorphous materials of all sorts, they were 1% high and 2% for 50 bond lengths, and 1% high and 13% for 53 coordination numbers. No formation energy or thermal conductivity was compared.", "properties": {"density": {"bar": "met", "least_change_taken_as_resolved": "12%"}, "Young's modulus": {"bar": "missed, with an error in a change of 21% (23% among films), against a bar of 11% and 64% for predicting no change", "least_change_taken_as_resolved": "26%"}, "refractive index": {"bar": "missed, with an error in a change of 4.1% among films, against a bar of 3.5% and 19% for predicting no change", "least_change_taken_as_resolved": "7%"}, "dielectric constant κ": {"bar": "missed, with an error in a change of 37% (45% among films), against a bar of 15% and 90% for predicting no change", "least_change_taken_as_resolved": "57%"}, "Tauc gap": {"bar": "missed, with an error in a change of 23%, against a bar of 9% and 39% for predicting no change", "least_change_taken_as_resolved": "26%"}, "mean bond length": {"bar": "missed, with an error in a change of 2.7% among films, against a bar of 2% and 22% for predicting no change", "least_change_taken_as_resolved": "4%"}, "mean coordination number": {"bar": "missed, with an error in a change of 13% (15% among films), against a bar of 10% and 69% for predicting no change", "least_change_taken_as_resolved": "17%"}}}, "atoms_in_the_cell": {"Hf": 26, "Mg": 8, "N": 12, "O": 48, "Si": 3}, "density_g_per_cm3": 8.204, "youngs_modulus_gpa": 174.357, "mean_coordination": 5.703, "mean_bond_length_angstrom": 2.067, "formation_energy_ev_per_atom": -3.128, "bulk_modulus_gpa": 149.925, "shear_modulus_gpa": 66.743, "failures": [], "structure_from_the_learned_potential": {"cubic_cell_side_angstrom": 10.585, "positions_angstrom": {"Hf": [[1.479, 9.638, 6.067], [0.381, 4.174, 2.244], [5.1, 4.475, 9.881], [9.073, 4.488, 6.55], [7.093, 6.555, 4.544], [4.817, 4.537, 6.162], [1.444, 4.477, 9.515], [8.485, 9.239, 2.596], [7.496, 9.391, 10.136], [8.537, 9.335, 6.893], [8.993, 1.478, 5.036], [5.169, 0.119, 2.262], [7.096, 3.502, 2.638], [3.433, 7.472, 4.216], [2.164, 1.577, 0.101], [1.509, 9.778, 2.744], [6.65, 6.703, 7.854], [9.859, 1.606, 8.291], [5.51, 9.617, 5.336], [9.778, 1.374, 1.304], [10.29, 6.923, 0.933], [6.641, 1.358, 7.741], [4.622, 9.764, 9.177], [3.554, 1.894, 7.54], [10.299, 6.972, 4.648], [0.118, 7.117, 7.931]], "Mg": [[6.745, 2.038, 10.579], [1.325, 9.482, 9.624], [2.007, 5.123, 6.501], [4.081, 8.024, 1.061], [1.574, 2.241, 5.078], [3.623, 2.947, 2.676], [3.3, 7.182, 8.771], [7.459, 5.88, 0.813]], "N": [[1.766, 5.982, 8.289], [10.302, 3.739, 8.536], [5.334, 2.513, 6.405], [6.262, 0.321, 9.548], [1.475, 5.561, 0.791], [4.892, 0.733, 4.228], [10.215, 8.357, 6.308], [0.977, 0.323, 1.176], [9.367, 5.141, 0.405], [8.751, 2.221, 10.154], [0.542, 2.986, 0.488], [6.664, 5.374, 6.17]], "O": [[6.451, 1.637, 1.898], [7.911, 8.243, 8.565], [8.27, 2.534, 7.026], [3.48, 9.209, 2.585], [6.938, 5.526, 2.795], [6.979, 8.175, 6.182], [10.511, 8.566, 2.278], [5.128, 3.466, 3.881], [1.74, 8.704, 7.822], [5.075, 8.003, 8.279], [2.959, 3.214, 9.214], [0.056, 6.036, 2.884], [10.256, 2.959, 5.383], [2.159, 0.912, 6.623], [6.552, 5.882, 9.679], [6.529, 3.942, 0.748], [6.651, 9.642, 3.275], [8.837, 5.44, 4.779], [3.977, 6.252, 10.498], [8.579, 7.886, 4.076], [1.477, 8.135, 4.38], [0.261, 5.695, 6.131], [10.002, 0.39, 6.446], [5.638, 9.116, 0.607], [2.828, 3.415, 6.329], [5.737, 2.795, 8.976], [8.232, 7.767, 1.065], [3.807, 4.118, 1.119], [0.774, 0.772, 9.191], [7.341, 0.193, 5.949], [3.422, 5.861, 5.36], [5.385, 7.707, 4.304], [1.327, 0.33, 4.298], [1.8, 3.307, 3.319], [3.084, 8.764, 10.16], [3.535, 9.055, 5.563], [7.245, 2.39, 4.433], [8.627, 10.362, 0.841], [4.98, 0.084, 7.236], [3.649, 1.344, 1.495], [9.159, 3.068, 2.499], [4.668, 5.282, 7.985], [3.486, 6.538, 2.39], [0.027, 7.954, 9.824], [8.827, 6.061, 7.768], [3.321, 0.711, 9.238], [8.485, 0.077, 8.471], [9.296, 0.449, 3.284]], "Si": [[9.597, 3.689, 10.155], [5.617, 2.125, 4.782], [3.103, 5.586, 1.144]]}}, "structure_relaxed_by_dft": {"cubic_cell_side_angstrom": 10.583, "positions_angstrom": {"Hf": [[1.484, 9.634, 6.074], [0.36, 4.178, 2.248], [5.088, 4.472, 9.874], [9.062, 4.487, 6.541], [7.1, 6.569, 4.539], [4.819, 4.542, 6.139], [1.463, 4.466, 9.498], [8.484, 9.239, 2.586], [7.519, 9.389, 10.121], [8.53, 9.332, 6.89], [8.985, 1.476, 5.03], [5.186, 0.111, 2.252], [7.095, 3.51, 2.64], [3.433, 7.479, 4.21], [2.171, 1.582, 0.114], [1.523, 9.781, 2.751], [6.65, 6.687, 7.849], [9.865, 1.606, 8.265], [5.509, 9.61, 5.338], [9.766, 1.374, 1.295], [10.287, 6.923, 0.948], [6.647, 1.362, 7.745], [4.615, 9.77, 9.186], [3.558, 1.891, 7.534], [10.299, 6.982, 4.646], [0.111, 7.106, 7.932]], "Mg": [[6.734, 2.045, 10.582], [1.332, 9.475, 9.624], [2.003, 5.117, 6.478], [4.108, 8.016, 1.067], [1.575, 2.233, 5.086], [3.612, 2.951, 2.671], [3.29, 7.205, 8.765], [7.446, 5.881, 0.815]], "N": [[1.774, 5.973, 8.278], [10.298, 3.745, 8.528], [5.336, 2.511, 6.399], [6.262, 0.323, 9.548], [1.454, 5.579, 0.773], [4.886, 0.724, 4.23], [10.226, 8.357, 6.317], [0.977, 0.337, 1.193], [9.349, 5.126, 0.445], [8.735, 2.23, 10.153], [0.545, 3.001, 0.477], [6.68, 5.359, 6.153]], "O": [[6.468, 1.63, 1.904], [7.926, 8.237, 8.55], [8.272, 2.528, 7.017], [3.494, 9.199, 2.599], [6.943, 5.534, 2.796], [6.975, 8.157, 6.183], [10.511, 8.567, 2.274], [5.125, 3.47, 3.871], [1.772, 8.689, 7.826], [5.086, 8.002, 8.289], [2.976, 3.213, 9.19], [0.078, 6.044, 2.89], [10.258, 2.953, 5.404], [2.129, 0.912, 6.649], [6.553, 5.866, 9.674], [6.48, 3.939, 0.764], [6.65, 9.627, 3.277], [8.845, 5.453, 4.765], [3.968, 6.249, 10.483], [8.587, 7.915, 4.095], [1.478, 8.146, 4.379], [0.254, 5.706, 6.135], [9.991, 0.378, 6.44], [5.645, 9.138, 0.613], [2.83, 3.407, 6.319], [5.728, 2.789, 8.969], [8.214, 7.776, 1.057], [3.755, 4.106, 1.097], [0.75, 0.773, 9.22], [7.344, 0.194, 5.941], [3.417, 5.855, 5.341], [5.383, 7.708, 4.303], [1.333, 0.335, 4.306], [1.783, 3.298, 3.308], [3.083, 8.763, 10.187], [3.533, 9.057, 5.567], [7.242, 2.386, 4.427], [8.641, 10.355, 0.831], [4.983, 0.088, 7.246], [3.656, 1.333, 1.507], [9.16, 3.059, 2.524], [4.688, 5.283, 7.966], [3.488, 6.535, 2.384], [0.029, 7.942, 9.827], [8.816, 6.055, 7.768], [3.306, 0.71, 9.238], [8.49, 0.075, 8.479], [9.293, 0.442, 3.28]], "Si": [[9.595, 3.69, 10.155], [5.612, 2.122, 4.775], [3.081, 5.594, 1.135]]}}, "run_times": ["melt and quench on the learned potential PET-MAD-S 1.6 (with VASP's single points, to correct its pressure), 6 runs (97 to 99 atoms): 5,085 to 7,210 s each on 4 vCPUs (AMD EPYC).", "r²SCAN+rVV10 relaxation in VASP, 6 runs (97 to 99 atoms): 263 to 429 s each on 16 vCPUs (AMD EPYC, Intel Xeon).", "r²SCAN response to a field in VASP, 4 runs (97 to 99 atoms): 765 to 1,807 s each on 16 vCPUs (AMD EPYC, Intel Xeon).", "r²SCAN+rVV10 force constants in VASP, 4 runs (97 to 99 atoms): 437 to 798 s each on 16 vCPUs (AMD EPYC, Intel Xeon).", "r²SCAN+rVV10 elastic constants in VASP, 6 runs (97 to 99 atoms): 639 to 1,410 s each on 16 vCPUs (AMD EPYC, Intel Xeon).", "HSE06 levels in VASP, 4 runs (97 to 99 atoms): 178 to 318 s each on 16 vCPUs (AMD EPYC).", "r²SCAN optical spectrum in VASP, 4 runs (97 to 99 atoms): 413 to 1,080 s each on 16 vCPUs (AMD EPYC, Intel Xeon)."]}